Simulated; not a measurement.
{"formula": "Na2InVBr6", "space_group": "P1", "property": "electric field gradients and quadrupole couplings", "method": {"name": "r²SCAN+U+rVV10 (U = 1 eV on V)", "program": "dft", "known_error": "In our tests on 74 crystals, none a known magnet or with a U, 83 quadrupole couplings lay typically 10% from the measured ones, but small ones can be far off, and in four salts with nearly degenerate d orbitals Fe's Mössbauer splittings were mostly 1.6 to 3 times too large."}, "notes": ["The gradients are for atoms at rest. Vzz is the tensor's principal value of largest size. A coupling is the size of eQVzz/h, for the isotope's tabulated quadrupole moment Q (Stone, IAEA, INDC(NDS)-0833, 2021). A site's number counts its element's sites in the structure's order.", "Spin–orbit coupling is left out, which can move the gradients at and beside In. In our tests it moved some heavy elements' by next to nothing, and Bi's in Bi₂Se₃ by over half.", "The gradients are those of the magnetic state, whose order, uneven filling of the orbitals or slight distortion can give a site a gradient or an asymmetry that the structure's symmetry forbids. Where it makes a site's atoms differ, the largest is given. An NQR line leaves out the hyperfine field of that order, which would split it.", "The remaining notes are on the crystal's structure and ground state.", "In our tests on five chlorides and bromides, the gap in r²SCAN with a U was up to 1.5 eV too narrow.", "r²SCAN+U+rVV10 can choose the wrong magnetic order, or give one to a crystal that really has none.", "With a U, an order of the d orbitals can distort a crystal far more than it really does."], "caution": "Some of these results are doubtful; see the notes after them.", "values": {"sites": {"Na1": {"Vzz_1e21_V_per_m2": 0.29, "asymmetry": 0.25, "isotope": "23Na", "quadrupole_coupling_size_MHz": 0.732, "highest_NQR_line_MHz": 0.37}, "Na2": {"Vzz_1e21_V_per_m2": 0.089, "asymmetry": 0.87, "isotope": "23Na", "quadrupole_coupling_size_MHz": 0.225, "highest_NQR_line_MHz": 0.126}, "In": {"Vzz_1e21_V_per_m2": 0.95, "asymmetry": 0.16, "isotope": "115In", "quadrupole_coupling_size_MHz": 17.8, "highest_NQR_line_MHz": 2.96}, "V": {"Vzz_1e21_V_per_m2": 6.41, "asymmetry": 0.51, "isotope": "51V", "quadrupole_coupling_size_MHz": 8.06, "highest_NQR_line_MHz": 1.68}, "Br1": {"Vzz_1e21_V_per_m2": 20.2, "asymmetry": 0.21, "Vzz_axis": "towards a neighbouring V", "isotope": "79Br", "quadrupole_coupling_size_MHz": 151, "highest_NQR_line_MHz": 75.8}, "Br2": {"Vzz_1e21_V_per_m2": 18.4, "asymmetry": 0.27, "Vzz_axis": "towards a neighbouring V", "isotope": "79Br", "quadrupole_coupling_size_MHz": 137, "highest_NQR_line_MHz": 69.5}, "Br3": {"Vzz_1e21_V_per_m2": 20.4, "asymmetry": 0.57, "Vzz_axis": "towards a neighbouring V", "isotope": "79Br", "quadrupole_coupling_size_MHz": 152, "highest_NQR_line_MHz": 79.9}, "Br4": {"Vzz_1e21_V_per_m2": 18.4, "asymmetry": 0.31, "Vzz_axis": "towards a neighbouring V", "isotope": "79Br", "quadrupole_coupling_size_MHz": 137, "highest_NQR_line_MHz": 69.6}, "Br5": {"Vzz_1e21_V_per_m2": 20.9, "asymmetry": 0.5, "Vzz_axis": "towards a neighbouring V", "isotope": "79Br", "quadrupole_coupling_size_MHz": 156, "highest_NQR_line_MHz": 81.2}, "Br6": {"Vzz_1e21_V_per_m2": 19.1, "asymmetry": 0.36, "Vzz_axis": "at 13° to its shortest bond (to V)", "isotope": "79Br", "quadrupole_coupling_size_MHz": 143, "highest_NQR_line_MHz": 72.8}}}, "structure": {"cell": {"a": 7.168, "b": 7.198, "c": 7.751, "alpha": 62.6, "beta": 62.89, "gamma": 60.27}, "sites": [["Na", "1a", 0, 0, 0], ["Na", "1a", 0.4771, 0.4787, 0.5643], ["In", "1a", 0.1874, 0.1848, 0.4372], ["V", "1a", 0.6706, 0.6695, 0.9901], ["Br", "1a", 0.0389, 0.7427, 0.773], ["Br", "1a", 0.2928, 0.6145, 0.2271], ["Br", "1a", 0.4492, 0.0335, 0.7699], ["Br", "1a", 0.6176, 0.8604, 0.2278], ["Br", "1a", 0.7513, 0.4462, 0.7672], ["Br", "1a", 0.858, 0.2925, 0.229]], "relaxed_in": "r²SCAN+U+rVV10 (U = 1 eV on V)", "starting_structure": "a calculated one from the Alexandria database"}, "ground_state": {"method": "r²SCAN+U+rVV10", "program": "dft", "energy_above_hull_meV_per_atom": 125, "magnetic_order": "antiferromagnetic", "kind_of_order_is_decided_in_this_method": false}, "notes_on_the_results": {"notes": ["By Löwdin's projections, Br1's p orbital along the axis of Vzz holds 1.72 electrons, and the two across it 1.91 each on average; Br3's p orbital along the axis of Vzz holds 1.72 electrons, and the two across it 1.90 each on average; Br5's p orbital along the axis of Vzz holds 1.72 electrons, and the two across it 1.91 each on average. These counts move charge from anions to cations, so they compare only between sites with like neighbours, and to about 0.03 electron. In our tests an imbalance of under 0.2 electron followed the gradient poorly.", "Where the asymmetry is near 1, Vzz's sign and axis say little.", "The remaining notes are on the crystal's structure and ground state.", "The crystal's structure is within 0.1 Å of space group R3.", "The crystal's relaxation began in space group R3 with 10 atoms in the primitive cell, and didn't keep that symmetry.", "The magnetic order is undecided, since the lowest states are too close to rank with confidence. The spins lie 7.2 Å or more apart and hardly couple, so they would be paramagnetic at all but the lowest temperatures.", "The gap depends on the order: in r²SCAN+U+rVV10 and on the same k-points, another state, with a net moment of 2.0 μB per formula unit, has a gap that is 0.06 eV narrower.", "The electrons with a U may settle in several states, and this is the lowest that a search found in this cell."]}, "run_times": {"this_property": ["r²SCAN+U+rVV10 single point with electric field gradients (20 atoms, 72 k-points, spin-polarised): 3.6 min on 16 vCPUs (Intel Xeon).", "r²SCAN+U+rVV10 single point (20 atoms, 72 k-points, spin-polarised): 4.1 min on 16 vCPUs (Intel Xeon).", "Together these used 2.0 vCPU-hours."]}}